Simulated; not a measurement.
{"molecule": "OsOCl", "what": "How chlorooxoosmium ionises, takes up an electron and breaks into ions, in the gas", "formula": "ClOOs", "about": "Each species is calculated as one molecule in vacuum, in its lowest form found. Molecules are chosen to fill series, and some have never been made.", "series": ["The ions of MOCl, in the gas", "The ions of OsOₙCl, in the gas", "The ions of OsOClₙ, in the gas", "Ions by the loss of O from MOCl, in the gas", "Ions by the loss of O from OsOClₙ, in the gas", "Ions by the loss of Cl from MOCl, in the gas", "Ions by the loss of Cl from OsOₙCl, in the gas", "Ions by the loss of Cl from OsOClₙ, in the gas"], "method": {"program": "PySCF 2.15.1, with density fitting. Our own code converges most of its orbitals, by direct minimisation, moves the atoms, and does some of its sums in a faster order.", "structures": "Relaxed in ωB97X-D3(BJ) and def2-TZVP (def2-SVP on C and H past 12 atoms), with core potentials beyond Kr, and with diffuse s and p functions for an anion. Differences of its forces gave the harmonic vibrations. Hirshfeld's charges and spins rest on spherical, spin-restricted Hartree–Fock atoms in their ground configurations, with fractional fillings.", "search": "A neutral's shapes, conformers and spins were searched with the learned potential OrbMol-v2, and then with DFT. Each ion was relaxed in its likely spins, first in def2-SVP, from the neutral's structure, from forms that the potential proposed and, with up to 8 atoms, from stretched and bent ones. It's the lowest form that any start reached, even if its bonds changed. Other isomers weren't searched for, and may lie lower.", "energies": "Differences of single points on those structures, with all electrons and scalar relativity (X2C), in x2c-TZVPPall with diffuse s, p and d functions (on H, x2c-TZVPall with a diffuse s). Each electronic state is the lowest found in ωB97X-D3(BJ), and the other methods start from it. Open shells are unrestricted, and so is a singlet where that was found to lower it. The main method is ωB97M-V, whose VV10 term is added after convergence, and B2GP-PLYP is a double hybrid. Each species has the spin that is lowest in ωB97M-V, unless all three other functionals put another lower. PBE0, and r²SCAN more so, tend to spread a hole or an extra electron too widely, which makes such ions too stable. An anion counts only if it holds its electron, in ωB97M-V and at its own structure, since the energy of one that doesn't depends on the basis.", "CCSD(T)": "On BHandHLYP's determinant of the same state, in x2c-QZVPPall with diffuse s to f functions (on H, x2c-TZVPPall with diffuse s and p). The empty orbitals are cut to the natural ones with fillings over about 10⁻⁴, and MP2 adds the rest. The valence is correlated, with the outer core of groups 1 to 12 and the filled d shell of groups 13 and 14. It isn't extrapolated to a complete basis.", "shared_terms": "Every method's value includes the same spin–orbit shift, from two-component X2C with Boettger's screening, in a split-valence basis, with 30% exact and 70% non-collinear Slater exchange, whose spin part is scaled where a transition metal's spin would otherwise change. In tests that scaling itself lowered a state by up to 0.14 eV (2% of an ionisation energy), and which states had it isn't recorded. The shift can also miss much of a degenerate level's lowering, which matters most in small radicals of heavy metals. Adiabatic values and thresholds are for 0 K, with the same unscaled zero-point energies. Vertical ones have none. An affinity is positive where the anion lies below the neutral.", "neutrals_whose_search_was_refined_in_PBE0-D3(BJ)_in_dft": ["OsO"]}, "checks_against_measurements": ["On 24 measured vertical ionisation energies of transition metals' compounds (d⁰ and d¹⁰ halides and oxides, metallocenes and two carbonyls), ωB97M-V is off by a mean of 0.22 eV (2.3%), which passes the limit of 5% that was set beforehand, as do its trends. It had no case like this one, so this counts as unchecked.", "On 23 measured adiabatic ionisation energies of transition metals' compounds (small oxides, carbonyls, Cp compounds and three monofluorides), ωB97M-V is off by a mean of 0.22 eV (2.9%), which passes the limit of 5% that was set beforehand, as do its trends. It had no case like this one, so this counts as unchecked.", "On 36 measured adiabatic electron affinities of transition metals' compounds (mostly oxides and carbonyls, with only two halides), ωB97M-V is off by a mean of 0.20 eV (9.8%), which passes the limit of 12% that was set beforehand, as do its trends. It had no case like this one, so this counts as unchecked.", "On 14 measured vertical detachment energies (two thirds of them of metal halides' closed-shell anions), ωB97M-V is off by a mean of 0.13 eV (2.7%), but that is too few to judge. It gave no value for 1 more. Its mean signed error is -2.0%, and its largest is 0.22 eV. Its differences between related molecules are 17% off, and 5 of the 5 that are clearly not zero have the right sign. The other methods' mean errors are PBE0-D3(BJ) 11.1% on 14, r²SCAN-D4 15.0% on 14, B2GP-PLYP-D3(BJ) 5.4% on 14, CCSD(T) 1.2% on 14.", "On 16 measured thresholds of dissociative ionisation (of halomethanes, three hydrides and three carbonyls), ωB97M-V is off by a mean of 0.25 eV (2.1%), which passes the limit of 3% that was set beforehand, as do its trends. It had no case like this one, so this counts as unchecked.", "Vertical affinities and the other thresholds have no check of their own."], "check_of_the_search": "120 of these molecules, of up to 25 atoms, were drawn at random and calculated again from other starts, with twice the search. Of 63 main-group ones, 59 kept their ionisation energies and adiabatic affinity within 0.05 eV (about 0.5% of an ionisation energy), and in 1 a value changed by over 0.2 eV or only one search found the ion. Of 57 with a transition metal, 54 kept their ionisation energies and adiabatic affinity within 0.05 eV (about 0.5% of an ionisation energy), and in none a value changed by over 0.2 eV or only one search found the ion.", "check_in_a_second_code": "Psi4 1.11 repeated ωB97M-V's single points for 56 small molecules drawn at random, from its own first guess and with no search for the electronic state. Of 99 adiabatic ionisation energies and affinities, 88 agree within 0.02 eV (about 0.2% of an ionisation energy, or 1% of an affinity), and 9 differ by over 0.1 eV. In 8 of those Psi4's total energies are the higher, as they would be if it stopped in a higher state. The median difference is 0.3 meV. ", "doubts": ["Some of these results are doubtful; see the notes after them."], "ionisation": {"vertical_ionisation_energy": {"eV": {"ωB97M-V": 9.44, "PBE0-D3(BJ)": 9.31, "r²SCAN-D4": 9.18, "B2GP-PLYP-D3(BJ)": 9.45, "CCSD(T)": 9.38}, "agreement": "They agree on its sign, and span 0.27 eV (3% of ωB97M-V's).", "of_which_eV": {"spin–orbit": 0.07}}, "adiabatic_ionisation_energy": {"eV": {"ωB97M-V": 9.41, "PBE0-D3(BJ)": 9.28, "r²SCAN-D4": 9.16, "B2GP-PLYP-D3(BJ)": 9.39, "CCSD(T)": 9.39}, "agreement": "They agree on its sign, and span 0.25 eV (3% of ωB97M-V's).", "of_which_eV": {"zero-point": 0.01, "spin–orbit": 0.09}}, "the_ion's_relaxation_from_the_neutral's_structure_in_ωB97M-V_eV": -0.06, "the_orbital_that_is_emptied_in_ωB97M-V": {"percent_on": {"Os 5d": 93, "Cl 3p": 6}, "rms_radius_Å": 1.2, "without_that_electron_it_is_a": "triplet"}}, "attachment": {"vertical_electron_affinity": {"eV": {"ωB97M-V": 1.98, "PBE0-D3(BJ)": 1.92, "r²SCAN-D4": 1.86, "B2GP-PLYP-D3(BJ)": 1.89, "CCSD(T)": 2.05}, "agreement": "They agree on its sign, and span 0.19 eV (10% of ωB97M-V's).", "of_which_eV": {"spin–orbit": -0.27}}, "adiabatic_electron_affinity": {"eV": {"ωB97M-V": 2.28, "PBE0-D3(BJ)": 2.2, "r²SCAN-D4": 2.23, "B2GP-PLYP-D3(BJ)": 2.2, "CCSD(T)": 2.42}, "agreement": "They agree on its sign, and span 0.22 eV (10% of ωB97M-V's).", "of_which_eV": {"zero-point": 0.02, "spin–orbit": -0.23}}, "anion's_vertical_detachment_energy": {"eV": {"ωB97M-V": 2.8, "PBE0-D3(BJ)": 2.86, "r²SCAN-D4": 2.81, "B2GP-PLYP-D3(BJ)": 2.75, "CCSD(T)": 2.97}, "agreement": "They agree on its sign, and span 0.22 eV (8% of ωB97M-V's).", "of_which_eV": {"spin–orbit": 0.1}}, "the_ion's_relaxation_from_the_neutral's_structure_in_ωB97M-V_eV": -0.25, "the_extra_electron's_orbital_in_the_relaxed_anion_in_ωB97M-V": {"percent_on": {"Os 6s": 56, "Os 5d": 35, "O 2p": 8}, "rms_radius_Å": 1.6, "note": "One of the two states is a broken-symmetry singlet, which can make this orbital too local.", "without_that_electron_it_is_a": "doublet"}}, "breaking": {"a_threshold_is": "The least energy that an electron has to bring, for two parts at rest in their lowest forms. An ion can appear later than that, since no barrier or rate of breaking is calculated, and attachment happens only at the molecule's resonances, which aren't calculated either. A negative threshold means that the step gives out energy. To break a bond into neutrals or an ion pair, an electron usually has to excite the molecule first, which can take several eV more than the energy given. Only the breaks that are listed were calculated, and another, such as one within a ligand or the loss of H2 or HX, may need less.", "breaks": [{"parts": [{"species": "OsCl", "name": "osmium monochloride", "spins": {"OsCl": "quartet", "OsCl⁺": "quintet", "OsCl⁻": "quintet"}, "in_ωB97M-V_eV": {"adiabatic ionisation energy": 8.62, "adiabatic electron affinity": 1.72}}, {"species": "O", "name": "oxygen atom", "spins": {"O": "triplet", "O⁺": "quartet", "O⁻": "doublet"}, "in_ωB97M-V_eV": {"adiabatic ionisation energy": 13.79, "adiabatic electron affinity": 1.47}}], "thresholds": [{"bond dissociation energy at 0 K": "OsOCl → OsCl + O", "eV": {"ωB97M-V": 5.84, "PBE0-D3(BJ)": 5.91, "r²SCAN-D4": 6.3, "B2GP-PLYP-D3(BJ)": 6.26, "CCSD(T)": 6.13}, "agreement": "They agree on its sign, and span 0.46 eV (8% of ωB97M-V's).", "of_which_eV": {"zero-point": -0.08, "spin–orbit": -0.13}}, {"dissociative ionisation": "e⁻ + OsOCl → OsCl⁺ + O + 2 e⁻", "eV": {"ωB97M-V": 14.46, "PBE0-D3(BJ)": 14.4, "r²SCAN-D4": 14.93, "B2GP-PLYP-D3(BJ)": 14.86, "CCSD(T)": 14.71}, "agreement": "They agree on its sign, and span 0.53 eV (4% of ωB97M-V's).", "of_which_eV": {"zero-point": -0.07, "spin–orbit": 0.18}, "dissociation_energy_of_OsOCl⁺_into_these_in_ωB97M-V_eV": 5.04}, {"dissociative ionisation": "e⁻ + OsOCl → OsCl + O⁺ + 2 e⁻", "eV": {"ωB97M-V": 19.63, "PBE0-D3(BJ)": 19.74, "r²SCAN-D4": 19.99, "B2GP-PLYP-D3(BJ)": 19.91, "CCSD(T)": 19.63}, "agreement": "They agree on its sign, and span 0.36 eV (2% of ωB97M-V's).", "of_which_eV": {"zero-point": -0.08, "spin–orbit": -0.13}, "dissociation_energy_of_OsOCl⁺_into_these_in_ωB97M-V_eV": 10.21}, {"dissociative attachment": "e⁻ + OsOCl → OsCl⁻ + O", "eV": {"ωB97M-V": 4.12, "PBE0-D3(BJ)": 4.17, "r²SCAN-D4": 4.54, "B2GP-PLYP-D3(BJ)": 4.51, "CCSD(T)": 4.21}, "agreement": "They agree on its sign, and span 0.42 eV (10% of ωB97M-V's).", "of_which_eV": {"zero-point": -0.09, "spin–orbit": 0.17}, "dissociation_energy_of_OsOCl⁻_into_these_in_ωB97M-V_eV": 6.4}, {"dissociative attachment": "e⁻ + OsOCl → OsCl + O⁻", "eV": {"ωB97M-V": 4.37, "PBE0-D3(BJ)": 4.54, "r²SCAN-D4": 4.81, "B2GP-PLYP-D3(BJ)": 4.88, "CCSD(T)": 4.74}, "agreement": "They agree on its sign, and span 0.51 eV (12% of ωB97M-V's).", "of_which_eV": {"zero-point": -0.08, "spin–orbit": -0.13}, "dissociation_energy_of_OsOCl⁻_into_these_in_ωB97M-V_eV": 6.65}, {"ion pair": "e⁻ + OsOCl → OsCl⁺ + O⁻ + e⁻", "eV": {"ωB97M-V": 12.99, "PBE0-D3(BJ)": 13.03, "r²SCAN-D4": 13.44, "B2GP-PLYP-D3(BJ)": 13.48, "CCSD(T)": 13.32}, "agreement": "They agree on its sign, and span 0.49 eV (4% of ωB97M-V's).", "of_which_eV": {"zero-point": -0.07, "spin–orbit": 0.18}}]}, {"parts": [{"species": "OsO", "name": "osmium monoxide", "spins": {"OsO": "singlet", "OsO⁺": "sextet", "OsO⁻": "quartet"}, "in_ωB97M-V_eV": {"adiabatic ionisation energy": 8.88, "adiabatic electron affinity": 2.05}}, {"species": "Cl", "name": "chlorine atom", "spins": {"Cl": "doublet", "Cl⁺": "triplet", "Cl⁻": "singlet"}, "in_ωB97M-V_eV": {"adiabatic ionisation energy": 12.99, "adiabatic electron affinity": 3.59}}], "thresholds": [{"bond dissociation energy at 0 K": "OsOCl → OsO + Cl", "eV": {"ωB97M-V": 4.49, "PBE0-D3(BJ)": 4.49, "r²SCAN-D4": 4.53, "B2GP-PLYP-D3(BJ)": 4.53, "CCSD(T)": 4.4}, "agreement": "They agree on its sign, and span 0.13 eV (3% of ωB97M-V's).", "of_which_eV": {"zero-point": -0.04}}, {"dissociative ionisation": "e⁻ + OsOCl → OsO⁺ + Cl + 2 e⁻", "eV": {"ωB97M-V": 13.59, "PBE0-D3(BJ)": 13.35, "r²SCAN-D4": 13.54, "B2GP-PLYP-D3(BJ)": 13.6, "CCSD(T)": 13.45}, "agreement": "They agree on its sign, and span 0.25 eV (2% of ωB97M-V's).", "of_which_eV": {"zero-point": -0.04, "spin–orbit": 0.21}, "dissociation_energy_of_OsOCl⁺_into_these_in_ωB97M-V_eV": 4.17}, {"dissociative ionisation": "e⁻ + OsOCl → OsO + Cl⁺ + 2 e⁻", "eV": {"ωB97M-V": 17.45, "PBE0-D3(BJ)": 17.44, "r²SCAN-D4": 17.53, "B2GP-PLYP-D3(BJ)": 17.39, "CCSD(T)": 17.27}, "agreement": "They agree on its sign, and span 0.26 eV (1% of ωB97M-V's).", "of_which_eV": {"zero-point": -0.04}, "dissociation_energy_of_OsOCl⁺_into_these_in_ωB97M-V_eV": 8.14}, {"dissociative attachment": "e⁻ + OsOCl → OsO⁻ + Cl", "eV": {"ωB97M-V": 2.56, "PBE0-D3(BJ)": 2.57, "r²SCAN-D4": 2.6, "B2GP-PLYP-D3(BJ)": 2.66, "CCSD(T)": 2.53}, "agreement": "They agree on its sign, and span 0.13 eV (5% of ωB97M-V's).", "of_which_eV": {"zero-point": -0.04, "spin–orbit": 0.11}, "dissociation_energy_of_OsOCl⁻_into_these_in_ωB97M-V_eV": 4.83}, {"dissociative attachment": "e⁻ + OsOCl → OsO + Cl⁻", "eV": {"ωB97M-V": 0.87, "PBE0-D3(BJ)": 0.93, "r²SCAN-D4": 0.92, "B2GP-PLYP-D3(BJ)": 0.98, "CCSD(T)": 0.83}, "agreement": "They agree on its sign, and span 0.15 eV (17% of ωB97M-V's).", "of_which_eV": {"zero-point": -0.04}, "dissociation_energy_of_OsOCl⁻_into_these_in_ωB97M-V_eV": 3.38}, {"ion pair": "e⁻ + OsOCl → OsO⁺ + Cl⁻ + e⁻", "eV": {"ωB97M-V": 10.0, "PBE0-D3(BJ)": 9.83, "r²SCAN-D4": 9.96, "B2GP-PLYP-D3(BJ)": 10.09, "CCSD(T)": 9.92}, "agreement": "They agree on its sign, and span 0.26 eV (3% of ωB97M-V's).", "of_which_eV": {"zero-point": -0.04, "spin–orbit": 0.25}}]}], "notes": ["In ωB97M-V the lowest dissociative ionisation here is e⁻ + OsOCl → OsO⁺ + Cl + 2 e⁻, at 13.59 eV. It's the lowest in the other methods too.", "In ωB97M-V the lowest dissociative attachment here is e⁻ + OsOCl → OsO + Cl⁻, at 0.87 eV. It's the lowest in the other methods too."]}, "structures": [{"species": "OsOCl", "spin": "doublet", "⟨S²⟩_in_ωB97M-V": 0.76, "spins_relaxed": ["doublet", "quartet", "sextet"], "electronic_energies_of_other_low_spins_over_this_one_eV": {"quartet": {"ωB97M-V": 0.37, "PBE0-D3(BJ)": 0.27, "r²SCAN-D4": 0.3, "B2GP-PLYP-D3(BJ)": 0.46}}, "starts_relaxed": {"by the learned potential": 26, "by DFT": 15}, "in_ωB97X-D3(BJ)": {"parts": [{"part": "Os", "count": 1, "Hirshfeld_charge_e": 0.31, "Hirshfeld_spin": 0.9}, {"part": "O", "count": 1, "distances_Å": {"Os–O": 1.639}, "Hirshfeld_charge_e": -0.19, "Hirshfeld_spin": 0.08}, {"part": "Cl", "count": 1, "distances_Å": {"Os–Cl": 2.19}, "Hirshfeld_charge_e": -0.12, "Hirshfeld_spin": 0.02}], "angles_degrees": {"Cl–Os–O": [140]}, "zero_point_energy_eV": 0.102, "harmonic_wavenumbers_cm⁻¹": "143 417 1080", "atoms_Å": "Os 0.000 0.000 0.000; O -0.556 -1.541 -0.061; Cl 1.647 1.151 0.870"}}, {"species": "OsOCl⁺", "spin": "triplet", "⟨S²⟩_in_ωB97M-V": 2.01, "spins_relaxed": ["singlet", "triplet", "quintet"], "electronic_energies_of_other_low_spins_over_this_one_eV": {"singlet": {"ωB97M-V": 0.03, "PBE0-D3(BJ)": 0.1, "r²SCAN-D4": 0.17, "B2GP-PLYP-D3(BJ)": -0.04, "note": "This is a mixture of spins (⟨S²⟩ is 0.67 in ωB97M-V), so the pure singlet's gap may differ much."}, "quintet": {"ωB97M-V": 0.48, "PBE0-D3(BJ)": 0.32, "r²SCAN-D4": 0.38, "B2GP-PLYP-D3(BJ)": 0.47}}, "starts_relaxed": {"by the learned potential": 60, "by DFT": 24}, "in_ωB97X-D3(BJ)": {"parts": [{"part": "Os", "count": 1, "Hirshfeld_charge_e": 0.89, "Hirshfeld_spin": 1.75}, {"part": "O", "count": 1, "distances_Å": {"Os–O": 1.629}, "Hirshfeld_charge_e": -0.03, "Hirshfeld_spin": 0.12}, {"part": "Cl", "count": 1, "distances_Å": {"Os–Cl": 2.131}, "Hirshfeld_charge_e": 0.15, "Hirshfeld_spin": 0.13}], "angles_degrees": {"Cl–Os–O": [131]}, "zero_point_energy_eV": 0.11, "harmonic_wavenumbers_cm⁻¹": "139 493 1145", "atoms_Å": "Os 0.000 0.000 0.000; O -0.511 -1.547 -0.004; Cl 1.646 0.930 0.983"}}, {"species": "OsOCl⁻", "spin": "singlet", "⟨S²⟩_in_ωB97M-V": 0.23, "spins_relaxed": ["singlet", "triplet", "quintet"], "electronic_energies_of_other_low_spins_over_this_one_eV": {"triplet": {"ωB97M-V": 0.22, "PBE0-D3(BJ)": 0.22, "r²SCAN-D4": 0.29, "B2GP-PLYP-D3(BJ)": 0.31}, "quintet": {"ωB97M-V": 0.43, "PBE0-D3(BJ)": 0.51, "r²SCAN-D4": 0.83, "B2GP-PLYP-D3(BJ)": 0.65}}, "starts_relaxed": {"by the learned potential": 64, "by DFT": 24}, "in_ωB97X-D3(BJ)": {"parts": [{"part": "Os", "count": 1, "Hirshfeld_charge_e": -0.28, "Hirshfeld_spin": 0.0}, {"part": "O", "count": 1, "distances_Å": {"Os–O": 1.682}, "Hirshfeld_charge_e": -0.36, "Hirshfeld_spin": 0.0}, {"part": "Cl", "count": 1, "distances_Å": {"Os–Cl": 2.298}, "Hirshfeld_charge_e": -0.35, "Hirshfeld_spin": 0.0}], "angles_degrees": {"Cl–Os–O": [180]}, "zero_point_energy_eV": 0.086, "harmonic_wavenumbers_cm⁻¹": "49 52 331 954", "atoms_Å": "Os 0.000 0.000 0.000; O -1.165 -1.080 -0.554; Cl 1.591 1.476 0.754"}}], "notes_on_the_results": {"doubts": ["ωB97M-V is 0.36 eV from CCSD(T) for e⁻ + OsOCl → OsCl + O⁻, so the main value is unsure.", "CCSD(T) is unsure, since its triples move it by 0.82 eV for e⁻ + OsOCl → OsCl⁺ + O + 2 e⁻ (and over 0.6 eV for 4 more thresholds).", "The methods disagree on the spin of OsOCl⁺: the singlet is lower in B2GP-PLYP-D3(BJ), by up to 0.04 eV. The relaxed OsOCl⁺ is taken as the triplet in every method.", "In ωB97M-V, OsOCl⁻ is a mixture of spins (⟨S²⟩ is 0.23, against 0.00 for a pure singlet), and no energy is corrected for that.", "The methods disagree on the spin of OsO: the triplet is lower in B2GP-PLYP-D3(BJ), by up to 0.03 eV. The relaxed OsO is taken as the singlet in every method.", "The methods disagree on the spin of OsO: the quintet is lower in PBE0-D3(BJ) and r²SCAN-D4, by up to 0.13 eV. The relaxed OsO is taken as the singlet in every method.", "In ωB97M-V, OsO is a mixture of spins (⟨S²⟩ is 1.02, against 0.00 for a pure singlet), and no energy is corrected for that.", "The run of OsO with spin–orbit coupling didn't converge in its own spin, so its values lack that shift.", "The quartet of OsO⁺ lies too close to its sextet to be sure of its spin.", "The doublet of OsO⁺ lies too close to its sextet to be sure of its spin.", "In the reference determinant of B2GP-PLYP-D3(BJ), OsOCl⁻ at the neutral's structure is a mixture of spins (⟨S²⟩ is 0.46, against 0.00 for a pure singlet), which makes B2GP-PLYP-D3(BJ) less sure."]}, "run_times": ["search over shapes, conformers and spins, with the learned potential OrbMol-v2, 2 runs (2 to 3 atoms): 13 to 16 s each on 4 vCPUs (AMD EPYC).", "ωB97X-D3(BJ) relaxations of a neutral species, with its vibrations, and its single points in four functionals and with spin–orbit coupling, and its ions at that structure, its Hartree–Fock orbitals and its dipole in small fields, in PySCF, 5 runs (1 to 3 atoms): 20 to 833 s each on 4 vCPUs (AMD EPYC, Intel Xeon).", "CCSD(T) in a quadruple-zeta basis, in PySCF, 12 runs (2 to 3 atoms): 93 to 547 s each on 8 vCPUs (AMD EPYC).", "search over the ions' shapes, conformers and spins, with the learned potential OrbMol-v2 (3 atoms): 36 s on 4 vCPUs (AMD EPYC).", "ωB97X-D3(BJ) relaxations of a cation, with its vibrations, and its single points in four functionals and with spin–orbit coupling, in PySCF, 5 runs (1 to 3 atoms): 7 to 1,075 s each on 4 vCPUs (AMD EPYC).", "ωB97X-D3(BJ) relaxations of an anion, with its vibrations, and its single points in four functionals and with spin–orbit coupling, in PySCF, 5 runs (1 to 3 atoms): 10 to 1,150 s each on 4 vCPUs (AMD EPYC).", "CCSD(T) in a quadruple-zeta basis, in PySCF, 6 runs (1 atoms): 5 to 10 s each on 4 vCPUs (AMD EPYC).", "a repeat of two charges' ωB97M-V single points, for the orbital between them, in PySCF, 2 runs (3 atoms): 61 to 79 s each on 4 vCPUs (AMD EPYC)."]}